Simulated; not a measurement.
{"formula": "V6Mo5Cr", "space_group": "Cmmm", "property": "magnetic ground state among collinear orders", "method": {"name": "r²SCAN", "program": "dft", "known_error": "On metals of V to Ni other than oxides and halides in our tests, it told rightly whether a magnet has a net moment or is an antiferromagnet in 82 of 96, made strong magnets' net moments 14% too large on average, and gave moments to 13 of 22 that have no magnetic order. Its competing phases and elements may have used any of our builds. Put on one zero, their energies agreed within 0.13 meV per atom in nine of ten, but about one magnetic run in fifty ended in another state."}, "notes": ["The moments are spins alone, and a site's is that within a sphere whose radius is about 0.4 of its atom's shortest bond.", "A label such as V1 counts that element's sites, in the structure's order.", "r²SCAN puts the magnetic metals Cr, Fe and Co too low in energy beside many of their compounds, so one that has been made can seem unstable, most of all where that element is among its competing phases.", "Plain r²SCAN's moments in the antiferromagnetic metals that we tested were about right where the measured ones are large, but 1 to 2 μB too high where those are about 2 μB or less. Plain r²SCAN also gives moments, small or large, to many metals that have no magnetic order."], "caution": "Some of these results are doubtful; see the notes after them.", "structure": {"cell": {"a": 4.279, "b": 12.972, "c": 6.086}, "sites": [["V", "4k", 0, 0, 0.2502], ["V", "8n", 0, 0.3337, 0.2512], ["Mo", "2b", 0.5, 0, 0], ["Mo", "4i", 0, 0.1667, 0], ["Mo", "4j", 0, 0.1641, 0.5], ["Cr", "2c", 0.5, 0, 0.5]], "relaxed_in": "r²SCAN", "starting_structure": "a calculated one from the Alexandria database"}, "values": {"magnetic_order": "antiferromagnetic", "kind_of_order_is_decided_in_this_method": true, "net_moment_μB_per_formula_unit": 0.0, "site_moments_μB": {"V1": [0.49, -0.49], "V2": [0.26, -0.26], "Mo3": [0.1, -0.1], "Cr": [1.91, -1.91]}, "list_of_orders": [{"order": "the ground state's order (spins opposed in all of the Cr–Cr pairs at 6.07 Å and all at 6.80 Å)", "energy_meV_per_magnetic_atom": -26}, {"order": "spins opposed in all of the Cr–Cr pairs at 6.07 Å and none at 6.80 Å", "energy_meV_per_magnetic_atom": -20}, {"order": "spins opposed in none of the Cr–Cr pairs at 6.07 Å and all at 6.80 Å", "energy_meV_per_magnetic_atom": -6.6}, {"order": "parallel spins on Cr with V1 opposed (1.5 μB on Cr)", "energy_meV_per_magnetic_atom": 0}]}, "ground_state": {"method": "r²SCAN", "program": "dft", "energy_above_hull_meV_per_atom": 24}, "notes_on_the_results": {"notes": ["By their coarse meshes of k-points, the list's energies can be several meV off.", "Spins are parallel out to 4.28 Å, and opposed in all of the Cr–Cr pairs at 6.09 Å and in all at 6.83 Å.", "This is the lowest state found from 43 collinear starts. The list's distances and energies, per Cr, are from rougher runs with fewer k-points, on the structure relaxed from parallel spins. With the two compared states relaxed and with the full k-points, this state lies 46 meV per Cr below the state whose large Cr spins are parallel. The list leaves out the state without moments, which lies at +28."]}}